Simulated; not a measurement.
{"formula": "RbLiSeO3·2H2O", "space_group": "P1", "property": "electric field gradients and quadrupole couplings", "method": {"name": "r²SCAN", "program": "dft", "known_error": "In our tests on 74 crystals, 83 quadrupole couplings of various elements lay typically 10% from the measured ones, and within 25% four times in five, though small ones can be far off."}, "notes": ["The gradients are for atoms at rest. Vzz is the tensor's principal value of largest size. A coupling is the size of eQVzz/h, for the isotope's tabulated quadrupole moment Q (Stone, IAEA, INDC(NDS)-0833, 2021). A site's number counts its element's sites in the structure's order.", "Our tests had no ²H. Where water or a CH₃, NH₃ or NH₄ group turns, a measured coupling is an average, and can be far smaller.", "The remaining notes are on the crystal's structure and ground state.", "The gap in r²SCAN is typically 20 to 30% too narrow, by our tests."], "caution": "Some of these results are doubtful; see the notes after them.", "values": {"sites": {"Rb": {"Vzz_1e21_V_per_m2": 4.51, "asymmetry": 0.52, "isotope": "87Rb", "quadrupole_coupling_size_MHz": 14.6, "highest_NQR_line_MHz": 7.6}, "Li": {"Vzz_1e21_V_per_m2": 0.08, "asymmetry": 0.55, "Vzz_axis": "towards a neighbouring O", "isotope": "7Li", "quadrupole_coupling_size_MHz": 0.077, "highest_NQR_line_MHz": 0.041}, "H1": {"Vzz_1e21_V_per_m2": 3.07, "asymmetry": 0.14, "isotope": "2H", "quadrupole_coupling_size_MHz": 0.212, "highest_NQR_line_MHz": 0.166}, "H2": {"Vzz_1e21_V_per_m2": 3.25, "asymmetry": 0.12, "isotope": "2H", "quadrupole_coupling_size_MHz": 0.224, "highest_NQR_line_MHz": 0.175}, "H3": {"Vzz_1e21_V_per_m2": 3.09, "asymmetry": 0.12, "isotope": "2H", "quadrupole_coupling_size_MHz": 0.213, "highest_NQR_line_MHz": 0.166}, "H4": {"Vzz_1e21_V_per_m2": 3.1, "asymmetry": 0.13, "isotope": "2H", "quadrupole_coupling_size_MHz": 0.214, "highest_NQR_line_MHz": 0.167}, "Se": {"Vzz_1e21_V_per_m2": -34.2, "asymmetry": 0.02}, "O1": {"Vzz_1e21_V_per_m2": 13.7, "asymmetry": 0.07, "isotope": "17O", "quadrupole_coupling_size_MHz": 8.47, "highest_NQR_line_MHz": 2.54}, "O2": {"Vzz_1e21_V_per_m2": 13.8, "asymmetry": 0.04, "isotope": "17O", "quadrupole_coupling_size_MHz": 8.57, "highest_NQR_line_MHz": 2.57}, "O3": {"Vzz_1e21_V_per_m2": 13.4, "asymmetry": 0.13, "isotope": "17O", "quadrupole_coupling_size_MHz": 8.28, "highest_NQR_line_MHz": 2.47}, "O4": {"Vzz_1e21_V_per_m2": -12.1, "asymmetry": 0.89, "isotope": "17O", "quadrupole_coupling_size_MHz": 7.47, "highest_NQR_line_MHz": 2.01}, "O5": {"Vzz_1e21_V_per_m2": -12.4, "asymmetry": 0.82, "isotope": "17O", "quadrupole_coupling_size_MHz": 7.7, "highest_NQR_line_MHz": 2.1}}}, "structure": {"cell": {"a": 4.639, "b": 5.776, "c": 6.402, "alpha": 65.51, "beta": 75.95, "gamma": 89.43}, "sites": [["Rb", "1a", 0, 0, 0], ["Li", "1a", 0.3236, 0.2882, 0.3854], ["H", "1a", 0.4139, 0.47, 0.9667], ["H", "1a", 0.7271, 0.3377, 0.5702], ["H", "1a", 0.7553, 0.478, 0.9721], ["H", "1a", 0.7323, 0.0775, 0.5674], ["Se", "1a", 0.248, 0.7179, 0.543], ["O", "1a", 0.0729, 0.5304, 0.4564], ["O", "1a", 0.0673, 0.9853, 0.4649], ["O", "1a", 0.1235, 0.5785, 0.8448], ["O", "1a", 0.5539, 0.3894, 0.0641], ["O", "1a", 0.5882, 0.189, 0.6088]], "relaxed_in": "r²SCAN", "starting_structure": "a calculated one from the Alexandria database"}, "ground_state": {"method": "r²SCAN", "program": "dft", "energy_above_hull_meV_per_atom": 0, "magnetic_order": "none"}, "notes_on_the_results": {"notes": ["Where the asymmetry is near 1, Vzz's sign and axis say little."]}, "run_times": {"this_property": ["r²SCAN single point with electric field gradients (12 atoms, 288 k-points): 10 s on 16 vCPUs (Intel Xeon)."]}}